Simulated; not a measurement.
{"material": "amorphous SiO₂/largely crystalline HfO₂ with an oxide layer of 75% Ge and 25% Ce", "family": "dipole layers between amorphous silica and largely crystalline hafnia", "design": {"dopant": "Ge", "codopant": "Ce", "share": 25}, "added_cations_1e14_per_cm2": {"Ce": 1.81, "Ge": 5.44}, "method": "Learned potentials made this structure. NEP89 quenched the two films, and PET-MAD relaxed them, and then, with every mass set to 25 u, melted the middle of the stack at 5000 K, held it at 3200 K for 4.5 ps, cooled it to 1400 K in 9 ps and then to 100 K, and relaxed it. r²SCAN at 500 eV (PAW, Γ point, dipole correction) then relaxed it for up to 12 steps, towards 0.12 eV/Å. Atoms tagged 0 stayed where the potentials put them, and those tagged 2 moved as one body. The undoped stacks' and crystalline oxides' values were calculated beforehand in the DFT code, with the same PAW files. A threshold shift is the vacuum step of a blank, which is the same stack with a layer of HfO₂, less this stack's.", "check_against_measurements": "This method missed its check: for six elements, differences between mean shifts were 0.32 V off, where 0.25 was allowed and predicting no change gives 0.44. That supports a large change's direction, and not its size. The other quantities are unchecked. No measured shift was compared for Ce. No measured shift was compared for Ge.", "limits": "There is no silicon channel, gate metal or fixed charge, and the layer was put at the interface by hand. The potentials have no explicit long-range electrostatics. PET-MAD's energies favour large dipoles more than r²SCAN's do, so it probably exaggerates differences between layers. The slab's free faces can set its gap. The melt's height is fixed by an assumed volume for each oxide, which the added thickness mostly repeats.", "note": "This is one small glass. Its step scatters from glass to glass by 0.6 to 1.2 V, depending on the layer, so only the mean of many is a prediction. A state's shares are as the DFT code divides it among the atoms, and another division would give other shares.", "zero_of_the_shifts": "The blank only adds HfO₂ to HfO₂, which should shift nothing, yet its vacuum step lies 0.26 ± 0.05 V from that of the stack with no layer, for an unknown cause. So the zero of these shifts is unsure by about that much, and those from the blank were mostly more negative than the measured ones.", "threshold_shift_of_all_cells_V": {"mean": -0.281, "standard_error": 0.07, "cells": 121, "mean_from_the_stack_with_no_layer": -0.006}, "r2SCAN": {"vacuum_step_hafnia_less_silica_eV": -1.228, "slab_gap_eV": 1.322, "highest_filled_state_shares": {"O": 0.94, "Si": 0.0, "Hf": 0.03, "Ge": 0.01, "Ce": 0.02}, "lowest_empty_state_shares": {"O": 0.04, "Si": 0.0, "Hf": 0.0, "Ge": 0.0, "Ce": 0.96}, "threshold_shift_V": -0.467, "largest_force_left_eV_per_angstrom": 0.086, "dopants": {"Ce": {"effective_coordination_number": 4.09, "oxygen_bond_angstrom": 2.211, "share_of_its_oxygens_on_Si": 0.22, "share_of_its_oxygens_on_Hf": 0.56}, "Ge": {"effective_coordination_number": 4.15, "oxygen_bond_angstrom": 1.769, "share_of_its_oxygens_on_Si": 0.27, "share_of_its_oxygens_on_Hf": 0.5}}, "Si_O_Si_bridges": 44, "oxygens_on_one_Si": 8, "O_O_bonds": 0}, "structure_from_the_learned_potentials": {"cell_angstrom": [10.5, 10.5, 29.0], "elements": "O O O O O Si Si O O O O O O O Si O O Si O O O Si Si Si Si O O Si O O O Si O Si O O O O O O O Si O O O Si O Si O O Si Si O O Si O Si O O Si Si O O O Si O Si O O Si O Si O O O O Hf Hf O Hf Hf O O O O O O O O Hf O O Hf Hf O Hf O Hf Hf O O O Hf O Hf Hf O Hf O Hf O O O O Hf O Hf Hf O Hf O Hf O Hf O O O O O O O O O O O O O O O Hf Hf Hf O O Ge O O O Ge Ge O O O Ce O O O O Ge O O O O Ge Ce Ge O O", "tags": "000100001100000111100001011101001111100100100110101111101101001110011110211212212211111222212122211111211222112122121222111211122212112221212112111111111111111111111111", "positions_angstrom": [[8.595, 2.858, 5.086], [7.49, 2.323, 7.396], [4.572, 2.184, 7.681], [4.916, 6.477, 11.571], [8.938, 7.068, 8.337], [7.246, 3.088, 5.987], [4.482, 1.883, 6.091], [7.182, 4.684, 6.27], [7.92, 3.352, 11.766], [6.577, 2.06, 9.841], [0.291, 10.341, 7.751], [3.583, 8.041, 5.634], [9.866, 8.601, 6.044], [5.073, 6.066, 6.198], [10.054, 2.414, 5.688], [10.251, 4.644, 11.486], [2.11, 6.166, 11.695], [5.089, 1.75, 9.219], [0.136, 2.537, 13.726], [5.875, 2.416, 5.407], [7.478, 7.368, 6.236], [3.532, 6.531, 6.238], [8.811, 2.454, 8.318], [5.552, 7.846, 10.96], [6.568, 6.095, 6.773], [8.966, 3.63, 9.376], [2.688, 9.94, 10.662], [0.579, 1.893, 12.316], [2.935, 6.519, 7.759], [3.493, 5.086, 9.762], [10.207, 0.818, 5.35], [3.209, 9.513, 6.222], [1.728, 2.72, 11.473], [10.089, 8.646, 11.489], [0.953, 8.825, 12.314], [1.517, 0.644, 12.831], [8.872, 1.107, 9.225], [2.65, 5.409, 5.424], [6.499, 6.269, 8.394], [3.978, 2.412, 10.185], [4.184, 0.282, 5.846], [2.167, 3.931, 5.965], [0.957, 5.659, 9.399], [8.343, 9.506, 7.863], [10.048, 2.59, 7.298], [7.698, 6.726, 9.368], [4.866, 0.151, 9.263], [9.527, 10.202, 8.76], [7.983, 5.658, 10.515], [0.786, 3.398, 5.262], [3.599, 5.575, 11.308], [2.287, 9.792, 12.303], [9.982, 9.465, 10.092], [4.41, 8.223, 9.887], [0.672, 5.892, 10.98], [2.064, 4.099, 7.6], [3.679, 9.568, 9.383], [3.412, 9.339, 13.361], [1.741, 9.798, 5.626], [8.8, 4.33, 10.838], [8.673, 8.107, 7.068], [3.147, 9.31, 7.824], [10.139, 7.104, 11.079], [5.947, 8.761, 12.234], [7.308, 9.555, 12.643], [3.262, 2.797, 5.561], [2.335, 5.307, 8.67], [6.999, 7.922, 10.189], [7.174, 0.516, 11.986], [3.355, 2.764, 11.618], [8.744, 8.894, 12.341], [0.245, 10.005, 6.16], [3.862, 2.714, 23.847], [5.057, 6.119, 20.143], [2.156, 1.803, 17.137], [1.42, 2.713, 23.908], [9.668, 0.976, 19.55], [2.57, 4.462, 23.482], [9.07, 7.962, 21.893], [7.661, 8.672, 20.087], [10.481, 6.212, 22.383], [9.111, 9.717, 23.844], [2.54, 6.753, 19.574], [9.786, 10.074, 14.965], [5.579, 3.845, 14.389], [1.912, 9.956, 15.838], [3.572, 3.955, 19.055], [9.11, 2.717, 23.846], [6.669, 2.714, 23.901], [2.569, 0.962, 23.481], [6.35, 0.965, 22.082], [2.171, 5.64, 16.702], [7.816, 4.464, 23.475], [2.255, 4.921, 20.154], [1.42, 9.711, 23.906], [10.483, 2.714, 22.377], [9.072, 0.97, 21.89], [9.622, 4.425, 19.272], [2.349, 10.327, 17.871], [5.47, 9.525, 20.26], [1.116, 4.182, 18.716], [0.532, 3.694, 16.142], [2.569, 7.961, 23.483], [0.904, 8.287, 17.643], [2.709, 3.761, 17.138], [5.231, 6.215, 22.373], [6.345, 4.465, 22.084], [7.816, 7.963, 23.475], [4.956, 4.471, 17.138], [5.696, 0.968, 19.392], [3.822, 0.965, 21.896], [2.981, 3.21, 15.152], [6.669, 6.215, 23.899], [3.862, 9.717, 23.853], [5.611, 4.437, 19.158], [3.821, 7.968, 21.896], [0.731, 7.972, 19.547], [7.819, 0.965, 23.473], [1.098, 0.963, 22.092], [10.485, 9.712, 22.377], [0.196, 6.015, 20.293], [0.339, 8.575, 15.78], [2.43, 9.228, 19.642], [5.232, 2.714, 22.374], [7.586, 5.065, 18.872], [6.544, 7.758, 18.733], [10.328, 2.737, 20.34], [1.096, 4.465, 22.096], [1.422, 6.212, 23.914], [3.865, 6.215, 23.85], [10.271, 9.651, 20.335], [6.67, 9.715, 23.901], [9.706, 5.649, 17.502], [0.325, 0.429, 18.097], [9.067, 4.47, 21.891], [3.818, 4.468, 21.893], [9.111, 6.214, 23.855], [5.576, 2.764, 20.305], [1.098, 7.958, 22.094], [4.168, 8.072, 19.354], [5.231, 9.715, 22.378], [7.922, 6.837, 17.54], [9.062, 7.73, 19.099], [6.347, 7.965, 22.084], [4.36, 2.551, 14.369], [7.091, 9.64, 14.241], [6.65, 6.333, 16.007], [4.017, 0.73, 18.571], [7.946, 1.735, 11.081], [0.499, 5.451, 16.254], [8.784, 8.398, 16.462], [3.902, 8.747, 17.489], [3.789, 4.235, 12.155], [4.718, 9.541, 15.318], [8.957, 2.649, 18.357], [0.198, 6.71, 15.085], [4.041, 1.859, 12.781], [8.463, 1.165, 16.14], [8.055, 9.924, 15.745], [4.828, 1.073, 15.208], [7.69, 3.882, 16.117], [9.749, 1.468, 11.483], [6.3, 2.247, 17.936], [6.134, 4.678, 15.818], [0.652, 1.573, 15.524], [7.771, 2.446, 17.07], [6.453, 9.767, 16.59], [7.767, 0.088, 19.414]]}, "structure_after_r2SCAN": {"cell_angstrom": [10.5, 10.5, 29.0], "elements": "O O O O O Si Si O O O O O O O Si O O Si O O O Si Si Si Si O O Si O O O Si O Si O O O O O O O Si O O O Si O Si O O Si Si O O Si O Si O O Si Si O O O Si O Si O O Si O Si O O O O Hf Hf O Hf Hf O O O O O O O O Hf O O Hf Hf O Hf O Hf Hf O O O Hf O Hf Hf O Hf O Hf O O O O Hf O Hf Hf O Hf O Hf O Hf O O O O O O O O O O O O O O O Hf Hf Hf O O Ge O O O Ge Ge O O O Ce O O O O Ge O O O O Ge Ce Ge O O", "tags": "000100001100000111100001011101001111100100100110101111101101001110011110211212212211111222212122211111211222112122121222111211122212112221212112111111111111111111111111", "positions_angstrom": [[8.595, 2.858, 5.086], [7.49, 2.323, 7.396], [4.572, 2.184, 7.681], [4.889, 6.458, 11.556], [8.938, 7.068, 8.337], [7.246, 3.088, 5.987], [4.482, 1.883, 6.091], [7.182, 4.684, 6.27], [7.879, 3.36, 11.756], [6.541, 2.063, 9.826], [0.291, 10.341, 7.751], [3.583, 8.041, 5.634], [9.866, 8.601, 6.044], [5.073, 6.066, 6.198], [10.054, 2.414, 5.688], [10.227, 4.659, 11.464], [2.077, 6.213, 11.663], [5.055, 1.749, 9.221], [0.028, 2.585, 13.624], [5.875, 2.416, 5.407], [7.478, 7.368, 6.236], [3.532, 6.531, 6.238], [8.811, 2.454, 8.318], [5.517, 7.825, 10.922], [6.568, 6.095, 6.773], [8.944, 3.633, 9.372], [2.616, 9.904, 10.652], [0.498, 1.912, 12.242], [2.935, 6.519, 7.759], [3.481, 5.076, 9.763], [10.207, 0.818, 5.35], [3.209, 9.513, 6.222], [1.645, 2.709, 11.376], [9.987, 8.644, 11.504], [0.841, 8.829, 12.35], [1.401, 0.656, 12.775], [8.844, 1.098, 9.196], [2.65, 5.409, 5.424], [6.499, 6.269, 8.394], [3.942, 2.42, 10.176], [4.184, 0.282, 5.846], [2.167, 3.931, 5.965], [0.949, 5.679, 9.383], [8.343, 9.506, 7.863], [10.048, 2.59, 7.298], [7.693, 6.73, 9.364], [4.82, 0.153, 9.3], [9.527, 10.202, 8.76], [7.955, 5.661, 10.513], [0.786, 3.398, 5.262], [3.555, 5.58, 11.303], [2.172, 9.798, 12.282], [9.929, 9.47, 10.11], [4.37, 8.205, 9.861], [0.636, 5.915, 10.958], [2.064, 4.099, 7.6], [3.641, 9.562, 9.388], [3.282, 9.356, 13.356], [1.741, 9.798, 5.626], [8.77, 4.333, 10.836], [8.673, 8.107, 7.068], [3.147, 9.31, 7.824], [10.085, 7.114, 11.061], [5.855, 8.78, 12.168], [7.191, 9.568, 12.631], [3.262, 2.797, 5.561], [2.335, 5.307, 8.67], [6.973, 7.926, 10.168], [7.118, 0.531, 11.978], [3.263, 2.767, 11.58], [8.633, 8.875, 12.357], [0.245, 10.005, 6.16], [3.37, 2.719, 23.799], [4.628, 6.133, 20.109], [1.753, 1.816, 17.101], [0.928, 2.718, 23.86], [9.251, 0.975, 19.497], [2.077, 4.468, 23.434], [8.578, 7.967, 21.845], [7.23, 8.676, 20.041], [9.989, 6.217, 22.335], [8.618, 9.722, 23.795], [2.094, 6.75, 19.536], [9.518, 10.118, 14.958], [5.256, 3.876, 14.368], [1.615, 9.948, 15.796], [3.167, 4.002, 19.009], [8.618, 2.722, 23.798], [6.176, 2.72, 23.852], [2.076, 0.967, 23.433], [5.857, 0.97, 22.034], [1.807, 5.648, 16.672], [7.323, 4.469, 23.426], [1.809, 4.916, 20.106], [0.928, 9.716, 23.858], [9.991, 2.719, 22.329], [8.58, 0.976, 21.842], [9.209, 4.416, 19.194], [1.957, 10.336, 17.818], [5.03, 9.531, 20.212], [0.704, 4.172, 18.66], [0.162, 3.717, 16.074], [2.077, 7.966, 23.435], [0.522, 8.292, 17.586], [2.348, 3.774, 17.094], [4.739, 6.22, 22.325], [5.853, 4.47, 22.035], [7.324, 7.968, 23.427], [4.599, 4.505, 17.11], [5.302, 0.974, 19.336], [3.33, 0.97, 21.848], [2.677, 3.201, 15.131], [6.177, 6.22, 23.851], [3.37, 9.722, 23.805], [5.213, 4.45, 19.131], [3.328, 7.974, 21.848], [0.305, 7.978, 19.491], [7.326, 0.97, 23.425], [0.605, 0.968, 22.044], [9.992, 9.717, 22.328], [-0.263, 6.013, 20.236], [0.044, 8.573, 15.708], [2.008, 9.235, 19.589], [4.739, 2.719, 22.326], [7.189, 5.088, 18.808], [6.14, 7.75, 18.691], [9.886, 2.741, 20.293], [0.603, 4.47, 22.048], [0.93, 6.217, 23.866], [3.373, 6.22, 23.802], [9.829, 9.652, 20.294], [6.178, 9.72, 23.853], [9.322, 5.669, 17.431], [-0.055, 0.426, 18.086], [8.574, 4.475, 21.843], [3.326, 4.473, 21.845], [8.618, 6.219, 23.806], [5.139, 2.765, 20.25], [0.605, 7.964, 22.046], [3.737, 8.066, 19.33], [4.739, 9.72, 22.329], [7.546, 6.866, 17.491], [8.648, 7.763, 19.049], [5.855, 7.97, 22.036], [4.081, 2.549, 14.377], [6.872, 9.659, 14.209], [6.277, 6.378, 15.957], [3.649, 0.715, 18.478], [7.885, 1.747, 11.06], [0.133, 5.467, 16.203], [8.474, 8.388, 16.387], [3.54, 8.723, 17.461], [3.673, 4.232, 12.147], [4.428, 9.541, 15.382], [8.556, 2.638, 18.292], [-0.117, 6.714, 15.01], [3.862, 1.852, 12.776], [8.108, 1.194, 16.058], [7.786, 9.941, 15.71], [4.556, 1.098, 15.24], [7.33, 3.914, 16.099], [9.675, 1.472, 11.423], [5.912, 2.238, 17.88], [5.783, 4.719, 15.794], [0.316, 1.612, 15.456], [7.376, 2.445, 17.003], [6.183, 9.76, 16.57], [7.344, 0.086, 19.359]]}, "run_times": ["melt and quench of 2 cells with the learned potential PET-MAD, 64 runs (168 atoms): 2,099 to 6,248 s each on 4 vCPUs (AMD EPYC, Intel Xeon).", "r²SCAN relaxation, 127 runs (168 atoms): 336 to 10,335 s each on 16 vCPUs (AMD EPYC, Intel Xeon).", "HSE06 single point, 4 runs (168 atoms): 605 to 1,280 s each on 16 vCPUs (AMD EPYC, Intel Xeon)."]}